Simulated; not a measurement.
{"formula": "CoZnSb", "space_group": "Pnma", "property": "relaxed structure and formation energy", "method": {"name": "r²SCAN", "program": "dft", "known_error": "On magnetic metals in our tests, it missed measured formation enthalpies by 0.08 eV per atom and volumes by 2% on average. Its competing phases and elements may have used any of our builds. Put on one zero, their energies agreed within 0.13 meV per atom in nine of ten, but about one magnetic run in fifty ended in another state."}, "notes": ["A learned potential took the relaxation's first steps, and DFT finished it. No distortion of lower symmetry was looked for, except any that an order of spins or orbitals brings, so the crystal may be unstable against one.", "The values with spin–orbit coupling rest on a further run, with no atom moved and the spins started along c. All the others leave it out.", "The hull is built from a list of measured and predicted phases of these elements, in the same method. Most of those were relaxed by a learned potential and then loosely by DFT, which in a few left the potential's cell as it was.", "In our tests the cohesive energies of 22 transition metals missed by 0.4 eV per atom on average, and a compound carries its elements' errors in proportion.", "The states at the Fermi level are averaged over about 0.1 eV.", "r²SCAN puts the magnetic metals Cr, Fe and Co too low in energy beside many of their compounds, so one that has been made can seem unstable, most of all where that element is among its competing phases. In our tests, the formation energies of CoSb, Co₂P, Zr₂Co, HfCo₂, FeGe, FeSi and Cr₃Si lay about 0.1 to 0.2 eV per atom above measured ones, but those of Pt's alloys with Cr or Fe (CrPt₃, FePt, FePt₃ and Fe₃Pt) lay about as far below.", "r²SCAN can give a metal moments that are too large, or that the real one lacks, and can choose the wrong order."], "caution": "Some of these results are doubtful; see the notes after them.", "values": {"formation_energy_eV_per_atom": 0.009, "energy_above_hull_meV_per_atom": 110, "cohesive_energy_eV_per_atom": 2.91, "band_gap_eV": 0.0, "states_at_fermi_level_per_eV_per_atom": 0.6, "unenhanced_sommerfeld_coefficient_mJ_per_K2_per_mol_of_atoms": 1.42, "density_g_per_cm3": 8.21, "volume_Å3_per_atom": 16.6, "magnetic_order": "antiferromagnetic", "kind_of_order_is_decided_in_this_method": true, "net_moment_μB_per_formula_unit": 0.0, "formation_energy_with_spin_orbit_eV_per_atom": 0.011, "band_gap_with_spin_orbit_eV": 0.0, "states_at_fermi_level_with_spin_orbit_per_eV_per_atom": 0.61, "dimensions_of_bonding": 3, "is_polar": false, "nearest_neighbours_Å": {"Co–Zn": 2.49, "Co–Sb": 2.56}, "neighbours": {"Co": "4 Zn (1 at 2.49, 1 at 2.52 and 2 at 2.60 Å), 4 Sb (3 at 2.56 and 1 at 2.57 Å) and 2 Co at 2.75 Å", "Zn": "4 Co (1 at 2.49, 1 at 2.52 and 2 at 2.60 Å) and 6 Sb at 2.79 to 3.11 Å", "Sb": "4 Co (3 at 2.56 and 1 at 2.57 Å) and 6 Zn at 2.79 to 3.11 Å"}, "lowest_mixture_of_other_formulas": [{"formula": "Co2Zn3", "space_group": "P4_132", "share_of_atoms": 0.556, "formation_energy_eV_per_atom": -0.069, "structure_is_from": "our own calculations"}, {"formula": "CoSb3", "space_group": "Im-3", "share_of_atoms": 0.444, "formation_energy_eV_per_atom": -0.142, "structure_is_from": "the Materials Project"}], "energy_above_that_mixture_meV_per_atom": 110}, "structure": {"cell": {"a": 8.234, "b": 4.1, "c": 5.899}, "sites": [["Co", "4c", 0.1112, 0.25, 0.0081], ["Zn", "4c", 0.3691, 0.25, 0.2394], ["Sb", "4c", 0.3708, 0.25, 0.7668]], "relaxed_in": "r²SCAN", "before_relaxation": {"source": "a calculated one from the Alexandria database", "space_group": "Pnma", "cell": {"a": 8.284, "b": 4.165, "c": 5.929}, "sites": [["Co", "4c", 0.1119, 0.25, 0.008], ["Zn", "4c", 0.3706, 0.25, 0.2392], ["Sb", "4c", 0.3689, 0.25, 0.7618]]}}, "notes_on_the_results": {"notes": ["The formation energy is relative to ferromagnetic fcc Co (lower in r²SCAN than its usual form), hcp Zn and rhombohedral Sb.", "Another structure of this formula, one built by analogy with a form of NiZnSb, in space group F-43m, lies 2 meV per atom above the crystal, which counts as a tie, and has nearly the same volume."]}, "run_times": {"relaxation_and_ground_state": ["The learned potential PET-OMat, first guess at the structure, which DFT may not use (12 atoms): 15 s on 4 vCPUs (AMD EPYC).", "r²SCAN single point, 8 runs (12 atoms): from 14 s (144 k-points, light settings) to 71 s (144 k-points, spin-polarised, light settings) on 4 vCPUs (Intel Xeon), summing to 5.5 min.", "r²SCAN single point, 12 runs (spin-polarised): from 14 s (12 atoms, 144 k-points, light settings) to 37 s (24 atoms, 96 k-points, light settings) on 16 vCPUs, summing to 5.0 min.", "r²SCAN relaxation, 2 runs (12 atoms, spin-polarised, 6 steps): 21 s (210 k-points) and 44 s (200 k-points) on 16 vCPUs.", "r²SCAN single point (12 atoms, 144 k-points, spin-polarised, light settings): 8.5 min on 4 vCPUs (Intel Xeon).", "r²SCAN single point with band energies (12 atoms, 432 k-points, bands at 304 k-points, spin-polarised): 51 s on 16 vCPUs (Intel Xeon).", "r²SCAN single point with density of states (12 atoms, 108 k-points, 864-point k-mesh for the density of states, spin-polarised): 19 s on 16 vCPUs (Intel Xeon).", "r²SCAN+SOC single point with density of states (12 atoms, 108 k-points, 864-point k-mesh for the density of states): 1.9 min on 16 vCPUs (Intel Xeon).", "Together these used 3.4 vCPU-hours."]}}